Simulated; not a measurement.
{"material": "amorphous Si₈₉Al₁₁ oxynitride with 56% N", "nominal_atomic_percent": {"Al": 4.37, "N": 33.77, "O": 26.54, "Si": 35.32}, "how_its_cells_were_made": "The learned potential PET-MAD-S 1.6 cooled 6 melts of about 102 atoms (starting temperature 3600 to 4200 K) at 79 to 91 K/ps, with its pressure corrected to DFT's, to 45% of their starting temperature, and then to 300 K in a few ps. VASP, in r²SCAN+rVV10 without spin, then relaxed each glass's atoms and volume at 0 K. Springs kept the hot anions from pairing. So fast a quench leaves more disorder than a real glass has, and the composition may really crystallise or unmix.", "cell": "Number 3 of 6. One cell's values scatter about the glass's.", "atoms_in_the_cell": {"Al": 4, "N": 34, "O": 27, "Si": 36}, "structure": {"method": "A learned potential's quench, last relaxed in r²SCAN+rVV10 by our DFT code.", "cubic_cell_side_angstrom": 10.468, "positions_angstrom": {"Al": [[4.71, 8.61, 2.73], [1.58, 0.91, 9.79], [8.16, 1.52, 1.81], [9.35, 10.09, 7.32]], "N": [[5.89, 1.22, 4.55], [0.13, 7.37, 4.69], [5.54, 5.97, 9.63], [9.3, 0.34, 2.69], [4.96, 3.01, 2.61], [4.34, 7.26, 1.42], [9.83, 4.52, 5.88], [1.82, 3.94, 4.51], [4.38, 3.55, 5.33], [0.32, 0.49, 8.13], [4.42, 10.12, 1.39], [5.35, 8.86, 9.53], [6.04, 5.13, 7.17], [3.73, 4.63, 0.6], [0.27, 8.31, 1.83], [7.97, 6.59, 5.3], [7.92, 0.22, 8.33], [6.43, 2.39, 6.93], [1.31, 0.29, 1.04], [9.82, 5.51, 3.16], [1.15, 2.41, 6.75], [7.92, 3.29, 2.18], [9.37, 3.27, 8.31], [2.88, 0.89, 8.35], [0.29, 2.06, 4.2], [1.84, 9.98, 5.72], [4.32, 3.54, 8.42], [3.08, 1.37, 4.07], [5.5, 1.14, 9.31], [8.42, 7.79, 2.97], [5.57, 10.2, 6.95], [1.6, 7.67, 7.1], [8.21, 5.81, 8.06], [4.45, 9.37, 4.44]], "O": [[0.3, 5.64, 8.06], [2.23, 2.92, 2.08], [4.2, 7.91, 7.22], [6.71, 7.82, 7.31], [6.91, 3.66, 4.51], [3.22, 5.88, 5.91], [9.85, 8.35, 7.29], [9.41, 9.83, 0.11], [3.52, 5.49, 3.29], [1.01, 2.54, 9.62], [8.72, 1.78, 0.04], [1.8, 6.26, 1.32], [6.11, 7.68, 3.36], [6.41, 5.46, 2.61], [9.81, 10.01, 5.5], [2.45, 8.63, 0.28], [7.17, 9.34, 5.03], [9.79, 4.06, 0.54], [8.46, 1.55, 5.22], [8.29, 5.91, 1.12], [7.02, 0.21, 0.67], [6.77, 7.8, 0.84], [3.05, 5.97, 8.62], [2.48, 9.34, 2.98], [0.37, 7.52, 9.74], [7.29, 3.89, 9.74], [3.52, 2.04, 0.14]], "Si": [[2.71, 9.83, 1.39], [5.21, 3.69, 6.88], [7.02, 2.26, 5.31], [9.01, 4.66, 1.86], [9.63, 0.79, 4.34], [2.95, 10.14, 4.39], [5.43, 10.31, 0.03], [1.76, 0.72, 7.05], [6.39, 0.93, 7.86], [3.05, 6.82, 7.21], [1.82, 2.48, 3.57], [4.09, 4.99, 9.42], [10.04, 7.32, 3.02], [0.67, 8.55, 5.89], [1.25, 7.61, 0.62], [9.55, 5.87, 4.84], [0.38, 7.26, 8.17], [0.29, 2.3, 8.21], [3.38, 5.93, 1.71], [4.02, 1.95, 9.04], [10.3, 9.96, 1.51], [4.56, 2.23, 4.15], [3.26, 4.78, 4.75], [7.26, 6.83, 2.06], [7.18, 6.37, 6.78], [5.72, 10.11, 5.24], [0.56, 3.31, 5.44], [3.68, 3.12, 1.37], [7.44, 7.93, 4.3], [5.4, 7.43, 0.08], [6.79, 5.15, 8.82], [8.24, 0.26, 9.97], [6.48, 3.89, 2.91], [5.44, 8.71, 7.81], [9.49, 4.8, 7.57], [8.82, 3.35, 9.93]]}}, "density": {"method": "The volume that VASP's r²SCAN+rVV10 gave after the learned potential's quench.", "known_error": "It was 4% from the measured density (root mean square) in 45 oxide glasses and dense films.", "g_per_cm3": 2.93}, "thermal_conductivity": {"method": "Calculated by the harmonic theory of Allen and Feldman, in r²SCAN+rVV10 without spin, by our plane-wave PAW DFT code. That relaxed the cell's atoms again at its volume, to 0.003 eV/Å, and found its force constants by perturbation theory, at 500 eV and Γ. They were interpolated to 4×4×4 wavevectors, with the long-ranged forces of the Born charges. A mode's diffusivity sums its couplings to the others by the heat flux, and we gave that sum's delta function a Gaussian's standard deviation of 1.7 meV, which is four spacings of the lower half of the modes. The modes have Bose–Einstein statistics, and the structure is frozen at every temperature. Anharmonicity, the long free paths of sound waves, any electrons' heat and a film's interfaces are left out.", "known_error": "It usually reads low, and it failed its check on films. For about 55 bulk oxide glasses at room temperature, it gave a median 0.8 of the measured value, and 0.65 to 1.1 for eight in ten. About a quarter of those were measured as diffusivities, which we multiplied by our own heat capacities. For 19 oxide and nitride films the median was 0.8 too, but that range was 0.5 to 1.6, and it predicted the changes between one laboratory's films no better than assuming none. In–Zn and In–Ga–Zn oxides read 0.45 to 0.75, and no oxide of Hf or Zr could be checked. Other temperatures are nearly unchecked, and the cold values can be much lower still, as Si₃N₄'s was at 100 K.", "cautions": ["Some of these results are doubtful; see the notes after them."], "at_300_k_w_per_m_k": 1.23, "along_x_y_and_z_at_300_k_w_per_m_k": [1.11, 1.17, 1.41], "by_temperature_w_per_m_k": {"100 K": 0.466, "150 K": 0.738, "200 K": 0.949, "250 K": 1.11, "300 K": 1.23, "400 K": 1.39, "500 K": 1.49, "600 K": 1.56}, "notes_on_the_results": {"cautions": ["In this cell, halving or doubling the Gaussian changes the value at 100 K by 12%."]}}, "dielectric_response": {"method": "Perturbation theory in r²SCAN+rVV10 by our DFT code, on a shifted 2×2×2 mesh, with the ions' part from the harmonic modes at Γ. One soft mode can dominate that part in a cell.", "known_error": "These weren't themselves checked against measurements. In 356 oxide cells both constants were a median 2% above those of a method in VASP, whose static constant erred by about 25% against measured oxides. That one was 1.6 to 1.8 times too high for five of nine films with much La or Zr, and only 0.4 to 0.6 of the four highest measured constants, those of Nb₂O₅, SrTa₂O₆, LaLuO₃ and a bismuth borate.", "electronic_dielectric_constant": 3.36, "static_dielectric_constant": 7.75, "mean_born_charges_e": {"Al": 2.81, "N": -2.26, "O": -1.91, "Si": 3.26}}, "run_times": ["r²SCAN+rVV10 relaxation, perturbation theory with a field and Allen–Feldman sums in our DFT code (101 atoms): 326 s on 16 vCPUs (AMD EPYC)."]}